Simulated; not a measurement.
{"material": "Al0.83Sc0.17N with In on 2.08% of the cation sites, stress-free", "series": ["Wurtzites with 1 In on cation sites, in a cell of 48 formula units, stress-free: the host changes", "Al0.83Sc0.17N with 1 X on cation sites, in a cell of 48 formula units, stress-free: the element X changes", "Al0.83Sc0.17N with n In on cation sites, in a cell of 48 formula units, stress-free: the number n changes"], "method": "Plane-wave PAW DFT in our DFT code, with static nuclei, in a neutral periodic cell of 48 formula units, Al39Sc8InN48. Structures were searched with the learned potential PET-MAD, which also proposed the steps, and relaxed on r²SCAN+rVV10's forces at the k-point (¼, ¼, ¼). Values in r²SCAN, PBEsol and LDA are each relaxed again in that functional, on its own lattice, and HSE06's are single points on the r²SCAN+rVV10 structures. Energies, gaps and charges are taken on four k-points that include Γ, after a search for lower electronic states, which also tries spin in the main method, and in the others if the gap is narrow. A gap is between the last filled and the first empty level there, a defect's included. The smooth cutoff is centred at 570 eV, or 510 eV in HSE06. The cell's size and c/a are free, and it keeps its hexagonal shape. The cations are in one fixed quasi-random arrangement. Coordinations are Hoppe's effective ones, with their weighted bond lengths. The dopants' and vacancies' sites aren't searched again in the reversed state, so it can differ in energy. Uniform reversal is a climbing elastic band on which the columns of atoms along c are held in step. The atoms are otherwise free. A barrier is its top over the starting state. That top wasn't tested for a second unstable direction, so a lower way may lie beside it. The polarisation is half the charge that a reversal moves along c, by Berry phases. Those phases, and the images' and the reversed state's energies, are at (¼, ¼, ¼). The steepest slope is the field along c at which the band's own path would run downhill throughout. Nothing is relaxed in a field, so it only estimates the intrinsic coercive field. Real films switch by nuclei and moving walls, at lower fields. The free path holds no atoms, and its barrier depends on the cell's size. It was searched with PET-MAD, on which its way between the saddles rests. The other methods have only the saddle that is highest in the main one.", "known_errors": ["The checks against measurements give mean differences, for r²SCAN+rVV10 unless another method is named. Our marks were set beforehand. A value's is in brackets, and changes between compositions or stresses have to be within 50% of their size, with 80% going the right way.", "The polarisation, against the remanent one of AlScN, AlBN, AlYN, AlGdN, GaScN and ZnMgO films: 7% off on 15 values (mark 10%); the changes are 37% off; 6 of 6 go the right way. This met our marks.", "The steepest slope of a uniform reversal's energy against its polarisation, in stress-free cells, against alloy films' coercive fields: 4.0 times as large on 9 values (mark 50%). This missed our marks. In clamped AlScN it's 6 times. Films switch by nuclei and moving walls.", "That slope's relative changes, against those of coercive fields: the changes are 39% off; 12 of 14 go the right way. This met our marks.", "Barriers have no measured values. Other dopants weren't checked, nor the effects of vacancies.", "VASP's r²SCAN+rVV10 differs by 1% on 6 barriers (of 228 meV per formula unit on average).", "In undoped crystals, on 24 barriers (of 409 meV per formula unit on average), the differences from the RPA are 3% for r²SCAN+rVV10, 4% for r²SCAN, 8% for PBEsol, 4% for LDA and 2% for HSE06.", "The free path is searched twice, the second time harder, and the lower sound one is kept. ", "Our DFT code warns that the Berry phases' mesh is coarse, but 2×2×4 k-points changed 7 polarisations by 0.2% at most.", "Another quasi-random arrangement of the dopants changed 12 uniform barriers by 4% on average, and 19 meV per formula unit at most."], "starting_state": {"r²SCAN+rVV10": {"a_A": 3.185, "c_A": 5.026, "c_over_a": 1.578, "mean_u": 0.3859, "least_and_most_buckling_of_a_column_A": [0.36, 0.64], "volume_per_cation_site_A3": 22.08, "by_element": {"Al": {"coordination": 4.0, "bond_A": 1.9, "bader_charge_e": 2.5}, "In": {"coordination": 4.0, "bond_A": 2.1, "bader_charge_e": 1.52}, "Sc": {"coordination": 4.0, "bond_A": 2.063, "bader_charge_e": 1.89}, "N": {"coordination": 3.9, "bond_A": 1.919, "bader_charge_e": -2.37}}}, "gap_eV": {"r²SCAN+rVV10": 4.24, "HSE06": 5.07}}, "uniform_reversal": {"by the layered hexagonal structure": {"motion": "Each buckled layer flattens, and buckles the other way.", "barrier_meV_per_formula_unit": {"r²SCAN+rVV10": 162.3, "r²SCAN": 171.8, "PBEsol": 128.2, "LDA": 124.2, "HSE06": 160.0}, "polarisation_uC_per_cm2": {"r²SCAN+rVV10": 124.1, "r²SCAN": 124.1, "PBEsol": 123.1, "LDA": 124.7}, "steepest_slope_as_a_field_there_and_back_MV_per_cm": {"r²SCAN+rVV10": [22.0, 22.1], "r²SCAN": [23.1, 23.2], "PBEsol": [18.2, 18.3], "LDA": [18.1, 18.3]}, "reversed_state's_energy_meV_per_formula_unit": {"r²SCAN+rVV10": 1.5, "r²SCAN": 1.4, "PBEsol": 1.2, "LDA": 1.3}, "r²SCAN+rVV10": {"anions'_mean_travel_against_the_cations_A": 1.148, "effective_charge_of_an_anion_over_that_travel_e": -2.98, "images": {"charge_switched_uC_per_cm2": [0.0, 7.9, 19.6, 36.7, 60.9, 93.0, 126.6, 155.8, 188.0, 212.3, 229.1, 240.4, 248.2], "energy_meV_per_formula_unit": [0.0, 11.3, 44.6, 94.1, 142.1, 161.3, 157.6, 162.1, 142.9, 94.5, 45.1, 12.8, 1.5], "largest_force_left_eV_per_A": 0.05}}, "top": {"r²SCAN+rVV10": {"a_A": 3.347, "c_A": 4.323, "c_over_a": 1.292, "mean_u": 0.5269, "least_and_most_buckling_of_a_column_A": [-0.13, -0.08], "volume_per_cation_site_A3": 20.96, "by_element": {"Al": {"coordination": 4.3, "bond_A": 1.944, "bader_charge_e": 2.52}, "In": {"coordination": 4.5, "bond_A": 2.109, "bader_charge_e": 1.65}, "Sc": {"coordination": 4.7, "bond_A": 2.091, "bader_charge_e": 1.88}, "N": {"coordination": 4.3, "bond_A": 1.965, "bader_charge_e": -2.39}}}, "gap_eV": {"r²SCAN+rVV10": 2.69, "HSE06": 3.57}}}}, "lowest_free_path_found": {"search": "PET-MAD relaxed 10 paths, towards 1 reversed state. The one that was kept, by its r²SCAN+rVV10 top, began as the route by the layered hexagonal structure, taken by single columns. It has 19 high summits in PET-MAD, of which r²SCAN+rVV10 refined 1.", "barrier_meV_per_formula_unit": {"r²SCAN+rVV10": 81.0, "r²SCAN": 78.6, "PBEsol": 77.5, "LDA": 80.2, "HSE06": 78.3}, "r²SCAN+rVV10": {"barrier_eV_per_cell": 3.89, "barrier_over_the_lowest_uniform_one": 0.5, "columns_at_the_top": {"under a fifth of the way": 13, "on their way": 1, "over four fifths of the way": 10}}, "top": {"r²SCAN+rVV10": {"a_A": 3.204, "c_A": 5.03, "c_over_a": 1.57, "mean_u": 0.4824, "least_and_most_buckling_of_a_column_A": [-0.64, 0.63], "volume_per_cation_site_A3": 22.36, "by_element": {"Al": {"coordination": 3.9, "bond_A": 1.896, "bader_charge_e": 2.5}, "In": {"coordination": 3.8, "bond_A": 2.09, "bader_charge_e": 1.53}, "Sc": {"coordination": 3.9, "bond_A": 2.066, "bader_charge_e": 1.89}, "N": {"coordination": 3.8, "bond_A": 1.915, "bader_charge_e": -2.38}}}, "gap_eV": {"r²SCAN+rVV10": 3.59, "HSE06": 4.41}}}, "changes": {"from": "AlN with Sc on 16.7% of the cation sites, stress-free", "the barrier to uniform reversal by the layered hexagonal structure, in meV per formula unit": {"r²SCAN+rVV10": 12.9, "r²SCAN": 13.1, "PBEsol": 12.2, "LDA": 12.5, "HSE06": 13.1, "methods_agree_on_the_sign": "yes"}, "the barrier on the lowest free path found, in meV per formula unit": {"r²SCAN+rVV10": 4.2, "r²SCAN": 4.6, "PBEsol": 3.7, "LDA": 3.8, "HSE06": 4.6, "methods_agree_on_the_sign": "yes"}, "the polarisation that reverses by the layered hexagonal structure, in μC/cm²": {"r²SCAN+rVV10": 0.7, "r²SCAN": 0.6, "PBEsol": 0.8, "LDA": 0.9, "methods_agree_on_the_sign": "yes"}}, "r²SCAN+rVV10_structure_at_the_top_by_the_layered_hexagonal_structure": {"cell_A": [[10.04, 0.0, 0.0], [0.0, 11.593, 0.0], [0.0, 0.0, 8.645]], "fractional_positions": {"Al": "0.0005 0.0016 0.9635; 0.1640 0.2462 0.9638; 0.9992 0.1646 0.2131; 0.1675 0.4069 0.2086; 0.9970 0.0023 0.4654; 0.1622 0.2471 0.4651; 0.9991 0.1660 0.7160; 0.1611 0.4086 0.7190; 0.0010 0.4973 0.9540; 0.1635 0.7559 0.9594; 0.1649 0.9258 0.2097; 0.9999 0.4963 0.4748; 0.1620 0.7564 0.4683; 0.9988 0.6668 0.7132; 0.1600 0.9217 0.7183; 0.3304 0.0009 0.9604; 0.5007 0.2468 0.9682; 0.3319 0.1679 0.2100; 0.4988 0.4093 0.2094; 0.5021 0.2471 0.4613; 0.3318 0.1669 0.7192; 0.3297 0.4949 0.9623; 0.5015 0.7526 0.9598; 0.4980 0.9231 0.2130; 0.5039 0.7547 0.4691; 0.5043 0.9202 0.7158; 0.8340 0.2509 0.9577; 0.6679 0.1663 0.2185; 0.6705 0.0002 0.4629; 0.8340 0.2466 0.4715; 0.6677 0.1642 0.7109; 0.8348 0.4170 0.7122; 0.6696 0.5013 0.9645; 0.8360 0.7512 0.9535; 0.8377 0.9221 0.2180; 0.6681 0.4986 0.4649; 0.8344 0.7543 0.4759; 0.6716 0.6693 0.7125; 0.8361 0.9198 0.7114", "In": "0.0004 0.6663 0.2150", "Sc": "0.3321 0.0017 0.4704; 0.5059 0.4105 0.7226; 0.3329 0.6683 0.2145; 0.3296 0.4919 0.4662; 0.3313 0.6705 0.7174; 0.6698 0.0009 0.9692; 0.8347 0.4102 0.2188; 0.6668 0.6709 0.2188", "N": "0.0010 0.0037 0.2268; 0.1646 0.2446 0.2244; 0.9997 0.1650 0.4812; 0.1532 0.4057 0.4843; 0.9972 0.0036 0.7304; 0.1642 0.2446 0.7325; 0.9967 0.1669 0.9759; 0.1630 0.4121 0.9727; 0.0135 0.4894 0.2341; 0.1693 0.7683 0.2281; 0.0009 0.6647 0.4898; 0.1529 0.9168 0.4827; 0.0003 0.4980 0.7243; 0.1542 0.7598 0.7298; 0.9993 0.6643 0.9615; 0.1650 0.9213 0.9741; 0.3320 0.0046 0.2225; 0.4995 0.2449 0.2247; 0.3322 0.1798 0.4807; 0.5126 0.4084 0.4754; 0.3318 0.0000 0.7315; 0.5014 0.2341 0.7331; 0.3321 0.1671 0.9766; 0.5009 0.4149 0.9793; 0.3313 0.4837 0.2207; 0.4994 0.7652 0.2305; 0.3322 0.6767 0.4771; 0.5120 0.9160 0.4818; 0.3222 0.4914 0.7328; 0.5128 0.7574 0.7283; 0.3323 0.6662 0.9735; 0.4892 0.9146 0.9761; 0.6672 0.0015 0.2311; 0.8347 0.2359 0.2348; 0.6664 0.1652 0.4768; 0.8322 0.4153 0.4839; 0.6711 0.0011 0.7239; 0.8324 0.2495 0.7229; 0.6697 0.1780 0.9813; 0.8361 0.4158 0.9706; 0.6553 0.4940 0.2263; 0.8322 0.7655 0.2394; 0.6671 0.6652 0.4839; 0.8350 0.9210 0.4795; 0.6794 0.5070 0.7322; 0.8346 0.7543 0.7195; 0.6698 0.6697 0.9707; 0.8467 0.9108 0.9789"}}, "run_times": ["one route's r²SCAN+rVV10 relaxations and elastic bands in our DFT code, with starts and steps from PET-MAD (96 atoms): 651 s on 8 vCPUs (AMD EPYC).", "a search for paths with PET-MAD, and its r²SCAN+rVV10 saddles in our DFT code, 2 runs (96 atoms): 2,692 to 6,709 s each on 16 vCPUs (AMD EPYC).", "r²SCAN+rVV10 single points in our DFT code, with a search for lower electronic states and Bader charges (96 atoms): 325 s on 16 vCPUs (AMD EPYC).", "the phases, bands and saddle relaxed again in r²SCAN, in our DFT code, with steps from PET-MAD (96 atoms): 380 s on 8 vCPUs (AMD EPYC).", "r²SCAN single points in our DFT code, with a search for lower electronic states (96 atoms): 148 s on 16 vCPUs (AMD EPYC).", "the phases, bands and saddle relaxed again in PBEsol, in our DFT code, with steps from PET-MAD (96 atoms): 283 s on 8 vCPUs (AMD EPYC).", "PBEsol single points in our DFT code, with a search for lower electronic states (96 atoms): 35 s on 16 vCPUs (AMD EPYC).", "the phases, bands and saddle relaxed again in LDA, in our DFT code, with steps from PET-MAD (96 atoms): 229 s on 8 vCPUs (AMD EPYC).", "LDA single points in our DFT code, with a search for lower electronic states (96 atoms): 31 s on 16 vCPUs (AMD EPYC).", "HSE06 single points in our DFT code, with a search for lower electronic states (96 atoms): 31 s on one H200.", "r²SCAN+rVV10 single points in our DFT code, with a search for lower electronic states and Berry phases (96 atoms): 255 s on 16 vCPUs (AMD EPYC).", "r²SCAN single points in our DFT code, with a search for lower electronic states and Berry phases (96 atoms): 198 s on 16 vCPUs (AMD EPYC).", "PBEsol single points in our DFT code, with a search for lower electronic states and Berry phases (96 atoms): 77 s on 16 vCPUs (AMD EPYC).", "LDA single points in our DFT code, with a search for lower electronic states and Berry phases (96 atoms): 72 s on 16 vCPUs (Intel Xeon)."]}